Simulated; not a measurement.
{"formula": "Ba2Zn2As3", "space_group": "C2/m", "property": "phonon spectrum", "method": {"name": "harmonic phonons by finite displacements in r²SCAN+rVV10", "program": "The DFT code for the forces and phonopy 4.13 for the interpolation, with our own scripts for the force constants and sums", "known_error": "In our tests of r²SCAN on insulators without moments, the highest optical frequency at Γ, without any longitudinal shift, was typically 1.3% from the measured one (91 crystals) and the entropy at 298 K 1.2% (62), with nine in ten within about 6 and 4%, but one soft polar mode was 30% too low."}, "notes": ["The force constants are from frozen waves at 6 distinct wavevectors, on a superlattice that is at least 8 Å across.", "The band gap in r²SCAN+rVV10 is too small for Born charges, so the LO–TO splitting is left out near Γ, and the top of each band of modes may be too low. So may the highest frequency, and any gap between the bands may be too wide or not be real.", "On a superlattice under 10 Å across the displacements may be off by 5% or more, since it has few of the long waves on which they rest.", "The sums over the modes are given whether or not the crystal survives to each temperature, and leave out anharmonicity and thermal expansion.", "An instability between the calculated wavevectors could be missed, as could a weak one to a uniform strain.", "The Debye temperature is that of a Debye spectrum with the same mean frequency, and can lie far from the usual one, which rests on the sound waves.", "The dispersion's lines are in the reciprocal axes of the conventional cell, and run from Γ up to the wave that doubles the primitive cell. A point with * is interpolated, which is least sure for the lowest branches, and can make a real mode imaginary. On a superlattice under 10 Å across, a low mode with * can be off by half or more, as one was in our test of HfVGe. Without the LO–TO splitting, its longitudinal modes may be too low at ζ = 0, and any interpolated point is less sure.", "Wavevectors q are in the reciprocal axes of the conventional cell."], "caution": "Some of these results are doubtful; see the notes after them.", "structure": {"cell": {"a": 16.971, "b": 4.372, "c": 12.284, "beta": 126.45}, "sites": [["Ba", "4i", 0.108, 0, 0.4484], ["Ba", "4i", 0.2336, 0, 0.8371], ["Zn", "4i", 0.0837, 0, 0.1402], ["Zn", "4i", 0.4633, 0, 0.1865], ["As", "4i", 0.1016, 0, 0.9486], ["As", "4i", 0.3586, 0, 0.721], ["As", "4i", 0.4305, 0, 0.3773]], "relaxed_in": "r²SCAN+rVV10", "starting_structure": "a calculated one, made by putting other elements into a structure from the Materials Project or the Crystallography Open Database and relaxing it with the learned potential PET-OMat"}, "values": {"has_imaginary_modes": false, "highest_frequency_cm-1": 238, "optical_frequencies_at_gamma_cm-1": [56, 58, 59, 63, 70, 71, 74, 79, 81, 86, 88, 89, 93, 95, 98, 102, 107, 112, 114, 115, 120, 122, 125, 128, 137, 146, 156, 163, 164, 165, 174, 184, 185, 186, 192, 194, 200, 204, 238], "frequencies_at_zone_boundary_cm-1": {"q = (0, 0, 1/2)": [35, 37, 42, 44, 59, 62, 62, 67, 67, 74, 75, 77, 80, 81, 91, 92, 93, 94, 99, 107, 114, 117, 118, 124, 125, 130, 138, 144, 145, 162, 163, 164, 165, 174, 184, 186, 186, 194, 197, 199, 210, 235], "q = (1, 0, 1/2)": [40, 42, 44, 44, 60, 61, 63, 70, 70, 75, 78, 82, 82, 85, 89, 90, 90, 96, 98, 102, 108, 115, 118, 118, 124, 128, 140, 143, 146, 162, 163, 164, 165, 176, 178, 185, 186, 198, 198, 205, 210, 237], "q = (1, 0, 0)": [41, 49, 51, 54, 56, 57, 61, 63, 71, 71, 76, 76, 87, 88, 90, 94, 98, 98, 105, 107, 110, 112, 113, 114, 120, 124, 135, 138, 146, 163, 164, 165, 168, 176, 180, 185, 186, 197, 198, 206, 207, 235], "q = (1/2, 1/2, 1/2)": [56, 63, 66, 69, 72, 75, 81, 82, 83, 84, 85, 89, 93, 95, 98, 102, 109, 111, 112, 116, 117, 124, 126, 129, 134, 135, 136, 139, 142, 160, 162, 163, 169, 178, 180, 182, 184, 192, 192, 195, 198, 231], "q = (1/2, 1/2, 0)": [60, 60, 66, 70, 73, 76, 76, 81, 82, 84, 88, 88, 91, 94, 98, 107, 110, 111, 115, 117, 119, 122, 124, 127, 132, 132, 137, 140, 141, 160, 161, 165, 169, 177, 179, 182, 184, 192, 193, 196, 198, 231]}, "dispersion_cm-1": {"(ζ, 0, 0)": {"ζ = 0": [0, 0, 0, 56, 58, 59, 63, 70, 71, 74, 79, 81, 86, 87, 89, 93, 95, 98, 102, 107, 112, 114, 115, 120, 122, 125, 128, 137, 146, 156, 163, 164, 165, 174, 184, 185, 186, 192, 194, 200, 204, 238], "ζ = 1/2*": [26, 28, 47, 54, 56, 59, 61, 63, 67, 75, 75, 78, 85, 88, 90, 94, 98, 100, 103, 107, 110, 113, 115, 116, 121, 126, 134, 138, 146, 161, 163, 164, 165, 174, 183, 185, 186, 194, 198, 203, 205, 236], "ζ = 1": [41, 49, 51, 54, 56, 57, 61, 63, 71, 71, 76, 76, 87, 88, 90, 94, 98, 98, 105, 107, 110, 112, 113, 114, 120, 124, 135, 138, 146, 163, 164, 165, 168, 176, 180, 185, 186, 197, 198, 206, 207, 235]}, "(0, ζ, 0)": {"ζ = 0": [0, 0, 0, 56, 58, 59, 63, 70, 71, 74, 79, 81, 86, 87, 89, 93, 95, 98, 102, 107, 112, 114, 115, 120, 122, 125, 128, 137, 146, 156, 163, 164, 165, 174, 184, 185, 186, 192, 194, 200, 204, 238], "ζ = 1/2*": [59, 59, 68, 70, 71, 77, 77, 80, 83, 86, 88, 88, 91, 93, 102, 104, 107, 111, 116, 117, 118, 121, 127, 128, 131, 133, 134, 140, 141, 159, 164, 165, 169, 177, 179, 182, 184, 192, 193, 195, 199, 231], "ζ = 1": [41, 49, 51, 54, 56, 57, 61, 63, 71, 71, 76, 76, 87, 88, 90, 94, 98, 98, 105, 107, 110, 112, 113, 114, 120, 124, 135, 138, 146, 163, 164, 165, 168, 176, 180, 185, 186, 197, 198, 206, 207, 235]}, "(0, 0, ζ)": {"ζ = 0": [0, 0, 0, 56, 58, 59, 63, 70, 71, 74, 79, 81, 86, 87, 89, 93, 95, 98, 102, 107, 112, 114, 115, 120, 122, 125, 128, 137, 146, 156, 163, 164, 165, 174, 184, 185, 186, 192, 194, 200, 204, 238], "ζ = 1/4*": [20, 22, 32, 52, 54, 61, 64, 69, 71, 77, 78, 78, 79, 86, 89, 93, 94, 97, 98, 107, 114, 115, 117, 122, 122, 129, 136, 138, 145, 160, 163, 164, 165, 174, 184, 186, 186, 194, 195, 199, 207, 236], "ζ = 1/2": [35, 37, 42, 44, 59, 62, 62, 67, 67, 74, 75, 77, 80, 81, 91, 92, 93, 94, 99, 107, 114, 117, 118, 124, 125, 130, 138, 144, 145, 162, 163, 164, 165, 174, 184, 186, 186, 194, 197, 199, 210, 235]}}, "density_of_states": {"bin_width_cm-1": 20, "percent_of_modes": [0, 1, 6, 15, 15, 16, 13, 5, 12, 12, 2, 2]}, "mean_frequency_cm-1": 123, "mean_frequency_by_element_cm-1": {"Ba": 91, "Zn": 125, "As": 143}, "debye_temperature_of_the_mean_frequency_K": 236, "widest_gap_cm-1": 21, "branch_groups": [{"branches": 29, "range_cm-1": [0, 146], "kinetic_energy_percent": {"Ba": 40, "As": 32, "Zn": 28}}, {"branches": 12, "range_cm-1": [156, 210], "kinetic_energy_percent": {"As": 64, "Zn": 32}}, {"branches": 1, "range_cm-1": [231, 238], "kinetic_energy_percent": {"As": 98}}], "zero_point_energy_meV_per_atom": 22.9, "vibrational_free_energy_meV_per_atom": {"50 K": 22, "100 K": 16, "200 K": -9, "298 K": -45, "600 K": -202, "1000 K": -469}, "vibrational_entropy_J_per_K_mol_atoms": {"50 K": 5.6, "100 K": 16.1, "200 K": 31.0, "298 K": 40.5, "600 K": 57.6, "1000 K": 70.3}, "isochoric_heat_capacity_J_per_K_mol_atoms": {"50 K": 10.8, "100 K": 19.1, "200 K": 23.2, "298 K": 24.1, "600 K": 24.7, "1000 K": 24.9}, "isochoric_specific_heat_at_298_K_J_per_g_K": 0.268, "mean_on_site_force_constant_N_per_m": {"Ba": 74, "Zn": 68, "As": 101}, "rms_displacement_along_one_axis_at_298_K_Å": {"Ba": 0.097, "Zn": 0.11, "As": 0.093}, "rms_displacement_along_one_axis_at_0_K_Å": {"Ba": 0.039, "Zn": 0.049, "As": 0.043}, "rms_displacement_by_axis_at_298_K_Å": {"Ba": {"a": 0.099, "b": 0.095, "c": 0.094}, "Zn": {"a": 0.11, "b": 0.107, "c": 0.113}, "As": {"a": 0.09, "b": 0.097, "c": 0.09}}}, "ground_state": {"method": "r²SCAN+rVV10", "program": "dft", "energy_above_hull_meV_per_atom": 22, "magnetic_order": "none"}, "notes_on_the_results": {"notes": ["With so small a gap the electrons are smeared by 0.15 eV, as a metal's are, which can put some of them across it.", "The zone's boundary is listed only where a wave doubles the cell. The softest mode there has 35% of its kinetic energy on Zn, 34% on Ba and 31% on As, and moves the atoms mostly along a. Zn moves furthest.", "The remaining notes are on the crystal's structure and ground state.", "In r²SCAN+rVV10, a gap as narrow as this crystal's is often half the real one, or less."]}, "run_times": {"this_property": ["r²SCAN+rVV10 single point, 118 runs: from 18 s (14 atoms, 160 k-points) to 3.8 min (28 atoms, 80 k-points) on 16 vCPUs, summing to 2.9 h.", "phonopy, phonon spectrum and thermal properties from given force constants (14 atoms): 2 s on 4 vCPUs (Intel Xeon).", "phonopy, phonon density of states from given force constants (14 atoms): 2 s on 4 vCPUs (Intel Xeon).", "phonopy, phonon dispersion from given force constants (14 atoms): 1 s on 4 vCPUs (Intel Xeon).", "Together these used 47 vCPU-hours."]}}